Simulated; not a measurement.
{"formula": "CdMn7O12", "space_group": "Im-3", "property": "band gap", "method": {"name": "HSE06, without phonons or spin–orbit coupling", "program": "dft", "known_error": "In our tests HSE06 and r²SCAN disagreed on which magnets are half-metals, as on Co₂MnSi and Co₂FeSi, and we have no test of one spin's gap against measurement."}, "notes": ["HSE06 exaggerates a metal's splitting of the spins, and can make a half-metal of one that really has no such gap, or no moments.", "The calculation keeps the crystal's symmetry, so it could miss a gap that needs orbitals or charges to order, or atoms to pair.", "The remaining notes are on the crystal's structure and ground state.", "r²SCAN+U can choose the wrong magnetic order, or give one to a crystal that really has none."], "caution": "The crystal's structure or ground state is in some doubt; see the notes after the results.", "structure": {"cell": {"a": 7.386}, "sites": [["Cd", "2a", 0, 0, 0], ["Mn", "6b", 0, 0.5, 0.5], ["Mn", "8c", 0.25, 0.25, 0.25], ["O", "24g", 0, 0.1786, 0.3097]], "relaxed_in": "r²SCAN+U (U = 1.7 eV on Mn)", "starting_structure": "a calculated one from the Materials Project"}, "values": {"band_gap_eV": 0.0, "gap_of_one_spin_eV": 4.3, "sizes_of_the_largest_moments_within_atomic_spheres_μB": {"Mn": 3.42}}, "ground_state": {"method": "r²SCAN+U", "program": "dft", "energy_above_hull_meV_per_atom": 30, "band_gap_eV": 0.0, "magnetic_order": "ferromagnetic", "kind_of_order_is_decided_in_this_method": false}, "notes_on_the_results": {"notes": ["It is a half-metal in HSE06: the minority spin has a gap of 4.30 eV, with the Fermi level about 2.6 eV above the gap's lower edge.", "In r²SCAN+U it is a half-metal too.", "The remaining notes are on the crystal's structure and ground state.", "The crystal's relaxation began in space group R-3 with 20 atoms in the primitive cell, and ended within 0.03 Å of the higher symmetry of space group Im-3.", "The Mn ions lie on a symmetry axis and, by a rough count from the net moment, may have their d level partly filled, and no run started from a Jahn–Teller distortion that alternates from ion to ion. So r²SCAN+U could have missed a gap that needs such a distortion, or an order of the orbitals or charges.", "The ground state's Fermi level lies about 1.0 eV above a gap of about 0.4 eV, with 3 electrons between them for every 20 atoms.", "The crystal comes out as a metal with its U, which suits insulators: a U favours moments, and an order of charges or orbitals that would open a gap can be missed."]}, "run_times": {"this_property": ["HSE06 single point with band energies (20 atoms, 5×5×5 k-mesh, bands at 7 k-points, spin-polarised): 1.7 min on 16 vCPUs (AMD EPYC).", "HSE06 single point with band energies (20 atoms, 5×5×5 k-mesh, bands at 7 k-points, spin-polarised): 55 s on 32 vCPUs (AMD EPYC).", "PBEsol+U single point, 6 runs (20 atoms, 3×3×3 k-mesh, spin-polarised): 7 to 14 s each on 4 vCPUs (AMD EPYC), summing to 70 s.", "PBEsol+U search for the lowest filling of the orbitals (20 atoms, 3×3×3 k-mesh, spin-polarised, light settings): 2.1 min on 4 vCPUs (AMD EPYC).", "Together these used 69 vCPU-minutes."]}}